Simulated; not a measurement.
{"formula": "Rb4As2Se5", "space_group": "Cm", "property": "relaxed structure and formation energy", "method": {"name": "r²SCAN+rVV10", "program": "dft"}, "notes": ["A learned potential took the relaxation's first steps, and DFT finished it. No distortion of lower symmetry was looked for, except any that an order of spins or orbitals brings, so the crystal may be unstable against one.", "The hull is built from a list of measured and predicted phases of these elements, in the same method. Most of those were relaxed by a learned potential and then loosely by DFT, which in a few left the potential's cell as it was.", "A label such as Rb1 counts that element's sites, in the structure's order.", "The formation energy is relative to bcc Rb, grey As and trigonal Se.", "The gap in r²SCAN+rVV10 is typically 20 to 30% too narrow, by our tests."], "values": {"formation_energy_eV_per_atom": -0.914, "energy_above_hull_meV_per_atom": 32, "cohesive_energy_eV_per_atom": 3.0, "band_gap_eV": 1.95, "gap_is_direct": false, "least_direct_gap_eV": 2.03, "density_g_per_cm3": 3.67, "volume_Å3_per_atom": 36.48, "magnetic_order": "none", "dimensions_of_bonding": 3, "is_polar": true, "nearest_neighbours_Å": {"As–Se": 2.36, "Rb–Se": 3.39}, "neighbours": {"Rb1": "5 Se (2 at 3.40, 2 at 3.48 and 1 at 3.52 Å) [distorted RbSe₅ square pyramid]", "Rb2": "6 Se (2 at 3.46, 2 at 3.48 and 2 at 3.65 Å) and 1 As at 3.78 Å", "Rb3": "6 Se (2 at 3.39, 2 at 3.50 and 2 at 3.74 Å)", "Rb4": "7 Se at 3.39 to 3.57 Å and 1 As at 3.66 Å [1 more As at 3.82 Å]", "As1": "3 Se (2 at 2.37 and 1 at 2.47 Å) and 2 Rb at 3.78 and 3.82 Å", "As2": "3 Se (2 at 2.36 and 1 at 2.45 Å) and 1 Rb at 3.66 Å", "Se1": "2 As at 2.45 and 2.47 Å (107° apart) and 2 Rb at 3.39 and 3.52 Å", "Se2": "1 As at 2.36 Å and 5 Rb at 3.39 to 3.57 Å", "Se3": "1 As at 2.37 Å and 6 Rb at 3.45 to 3.74 Å"}, "shortest_distances_of_other_pairs_Å": {"Rb–Rb": 3.85}, "lowest_mixture_of_other_formulas": [{"formula": "Rb3AsSe4", "space_group": "Pnma", "share_of_atoms": 0.727, "formation_energy_eV_per_atom": -0.989, "structure_is_from": "the Materials Project"}, {"formula": "Rb3AsSe3", "space_group": "P2_13", "share_of_atoms": 0.212, "formation_energy_eV_per_atom": -1.067, "structure_is_by_analogy": true}, {"formula": "As", "share_of_atoms": 0.061}], "energy_above_that_mixture_meV_per_atom": 31}, "structure": {"cell": {"a": 11.124, "b": 7.94, "c": 9.468, "beta": 106.3}, "sites": [["Rb", "2a", 0, 0, 0], ["Rb", "2a", 0.1314, 0, 0.5921], ["Rb", "2a", 0.3533, 0, 0.341], ["Rb", "2a", 0.6767, 0, 0.6265], ["As", "2a", 0.4524, 0, 0.8667], ["As", "2a", 0.7096, 0, 0.2527], ["Se", "2a", 0.6803, 0, 0.9861], ["Se", "4b", 0.0933, 0.2647, 0.2924], ["Se", "4b", 0.4284, 0.2285, 0.7001]], "relaxed_in": "r²SCAN+rVV10", "before_relaxation": {"source": "a calculated one from the Alexandria database", "space_group": "Cm", "cell": {"a": 11.519, "b": 8.071, "c": 9.728, "beta": 105.02}, "sites": [["Rb", "2a", 0, 0, 0], ["Rb", "2a", 0.1455, 0, 0.5914], ["Rb", "2a", 0.3681, 0, 0.3353], ["Rb", "2a", 0.6904, 0, 0.6213], ["As", "2a", 0.4614, 0, 0.857], ["As", "2a", 0.7147, 0, 0.2386], ["Se", "2a", 0.6817, 0, 0.976], ["Se", "4b", 0.1081, 0.2638, 0.2907], ["Se", "4b", 0.441, 0.2293, 0.6962]]}}, "notes_on_the_results": {"notes": ["Through its 3 Se, each As shares a corner with 1 As (As–Se–As 107°). That count leaves out Rb.", "The crystal lies 32 meV per atom above another structure of this formula, one built by analogy with a form of K₄As₂Se₅, in space group P2_1/c. That structure has a formation energy of −0.946 eV per atom and 35.4 Å³ per atom, and is listed with 44 atoms in its primitive cell. On its own mesh of k-points, that structure's gap is 1.6 eV in r²SCAN+rVV10.", "No moments survive from a start with parallel spins.", "The band gap is indirect, from a point near k = (1, 0.09, −0.5) to a point near k = (0.82, 0, 0.2). At their nearest, the two edges' k-points lie 0.27 Å⁻¹ apart. The least direct gap lies at the zone-boundary point k = (1, 0, −0.5). Here k is in the reciprocal axes of the conventional cell."], "on_the_method": {"known_error": "On compounds with a large volume per atom in our tests, it missed measured formation enthalpies by 0.06 eV per atom and volumes by 1.7% on average. Its competing phases and elements may have used any of our builds. Put on one zero, their energies agreed within 0.13 meV per atom in nine of ten, but about one magnetic run in fifty ended in another state."}}, "run_times": {"relaxation_and_ground_state": ["The learned potential PET-MAD, first guess at the structure, which DFT may not use (11 atoms): 14 s on 4 vCPUs (AMD EPYC).", "r²SCAN+rVV10 single point (11 atoms, 24 k-points, spin-polarised): 23 s on 4 vCPUs (AMD EPYC 9R45).", "r²SCAN+rVV10 relaxation (11 atoms, 24 k-points, 8 steps): 24 s on 4 vCPUs (AMD EPYC).", "r²SCAN+rVV10 relaxation (11 atoms, 96 k-points, 2 steps): 13 s on 16 vCPUs (AMD EPYC).", "r²SCAN+rVV10 single point with band energies, 3 runs (11 atoms, 30 k-points): from 18 s (bands at 15 k-points) to 46 s (bands at 46 k-points) on 4 vCPUs, summing to 1.7 min.", "Together these used 14 vCPU-minutes."]}}